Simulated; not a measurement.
{"formula": "Na4TlY3O8", "space_group": "R-3m", "property": "effective masses", "method": {"name": "r²SCAN without spin–orbit coupling or phonons, as the bare bands' conductivity masses, averaged over each edge's carriers at 300 K", "program": "The DFT code and BoltzTraP2 26.3.1", "known_error": "In our tests against HSE06 with spin–orbit coupling, r²SCAN's mean masses were 8% off for the electrons of 12 semiconductors and 13% off for the holes of nine, which were mostly too light."}, "notes": ["A carrier's mass is the harmonic mean over directions.", "The distance to the next band is the least at one k-point, among the states within 0.1 eV of the edge.", "The calculated cell is nearly 4 copies of a smaller one. That folds the bands, so the next band can be the same one, brought from another wavevector.", "The remaining notes are on the crystal's structure and ground state.", "The gap in r²SCAN is typically 20 to 30% too narrow, by our tests."], "values": {"electron_mass_mₑ": 0.39, "electron_masses_by_direction_mₑ": {"in the ab plane": 0.33, "along c": 0.63}, "electron_density_of_states_mass_mₑ": 0.4, "effective_density_of_conduction_states_at_300_K_per_cm3": 6.3e+18, "distance_to_the_next_conduction_band_eV": 3.05, "hole_mass_mₑ": 2.4, "hole_masses_by_direction_mₑ": {"in the ab plane": 1.9, "along c": 5.7}, "hole_density_of_states_mass_mₑ": 5.9, "effective_density_of_valence_states_at_300_K_per_cm3": 3.6e+20, "distance_to_the_next_valence_band_eV": 0.16}, "structure": {"cell": {"a": 6.77, "c": 16.578}, "sites": [["Na", "3a", 0, 0, 0], ["Na", "9e", 0.5, 0, 0], ["Tl", "3b", 0, 0, 0.5], ["Y", "9d", 0.5, 0, 0.5], ["O", "6c", 0, 0, 0.2367], ["O", "18h", 0.164, 0.836, 0.093]], "relaxed_in": "r²SCAN", "starting_structure": "a calculated one from the Alexandria database"}, "ground_state": {"method": "r²SCAN", "program": "dft", "energy_above_hull_meV_per_atom": 23, "magnetic_order": "none"}, "run_times": {"this_property": ["r²SCAN single point with band energies, 2 runs (16 atoms, 50 k-points): 11 s (bands at 32 k-points) and 21 s (bands at 44 k-points) on 4 vCPUs (Intel Xeon).", "r²SCAN single point with band energies, 4 runs (16 atoms, 50 k-points): from 14 s (bands at 195 k-points) to 19 s (bands at 259 k-points) on 16 vCPUs (Intel Xeon), summing to 65 s.", "BoltzTraP2, band interpolation and Boltzmann transport (16 atoms, 6 bands, 490 irreducible k-points): 9 s on 4 vCPUs (AMD EPYC).", "Together these used 20 vCPU-minutes."]}}